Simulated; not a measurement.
{"formula": "CsYInSe3", "space_group": "P2_1/m", "property": "electric field gradients and quadrupole couplings", "method": {"name": "r²SCAN+rVV10", "program": "dft", "known_error": "In our tests on 74 crystals, 83 quadrupole couplings of various elements lay typically 10% from the measured ones, and within 25% four times in five, though small ones can be far off."}, "notes": ["The gradients are for atoms at rest. Vzz is the tensor's principal value of largest size. A coupling is the size of eQVzz/h, for the isotope's tabulated quadrupole moment Q (Stone, IAEA, INDC(NDS)-0833, 2021). A site's number counts its element's sites in the structure's order.", "Spin–orbit coupling is left out, which can move the gradients at and beside In. In our tests it moved some heavy elements' by next to nothing, and Bi's in Bi₂Se₃ by over half."], "caution": "Some of these results are doubtful; see the notes after them.", "structure": {"cell": {"a": 9.152, "b": 4.06, "c": 11.385, "beta": 109.39}, "sites": [["Cs", "2e", 0.2347, 0.25, 0.277], ["Y", "2e", 0.6429, 0.25, 0.1452], ["In", "2e", 0.1291, 0.25, 0.579], ["Se", "2e", 0.1194, 0.25, 0.8061], ["Se", "2e", 0.5816, 0.25, 0.887], ["Se", "2e", 0.6723, 0.25, 0.4136]], "relaxed_in": "r²SCAN+rVV10", "starting_structure": "a calculated one from the Alexandria database"}, "values": {"sites": {"Cs": {"Vzz_1e21_V_per_m2": -6.5, "asymmetry": 0.74, "isotope": "133Cs", "quadrupole_coupling_size_MHz": 0.539, "highest_NQR_line_MHz": 0.109}, "Y": {"Vzz_1e21_V_per_m2": 1.87, "asymmetry": 0.03}, "In": {"Vzz_1e21_V_per_m2": -2.64, "asymmetry": 1.0, "isotope": "115In", "quadrupole_coupling_size_MHz": 49.2, "highest_NQR_line_MHz": 7.5}, "Se1": {"Vzz_1e21_V_per_m2": 20.8, "asymmetry": 0.1}, "Se2": {"Vzz_1e21_V_per_m2": -1.42, "asymmetry": 0.79}, "Se3": {"Vzz_1e21_V_per_m2": 18.2, "asymmetry": 0.87}}}, "ground_state": {"method": "r²SCAN+rVV10", "program": "dft", "energy_above_hull_meV_per_atom": 73, "magnetic_order": "none"}, "notes_on_the_results": {"notes": ["By Löwdin's projections, In's p orbital along the axis of Vzz holds 0.59 electrons, and the two across it 0.55 each on average. These counts move charge from anions to cations, so they compare only between sites with like neighbours, and to about 0.03 electron. In our tests an imbalance of under 0.2 electron followed the gradient poorly.", "At Cs, Y, Se1, Se2 and Se3, a coarser mesh of k-points may change the gradient by up to a quarter, or by 0.04 × 10²¹ V/m² where it is small.", "Where the asymmetry is near 1, Vzz's sign and axis say little.", "The remaining notes are on the crystal's structure and ground state.", "The ground state's bands, in r²SCAN+rVV10, touch or overlap only slightly, and that functional can close a real gap."]}, "run_times": {"this_property": ["r²SCAN+rVV10 single point with electric field gradients, 2 runs (12 atoms): 29 s (216 k-points) and 35 s (480 k-points) on 16 vCPUs (Intel Xeon).", "r²SCAN+rVV10 single point (12 atoms, 216 k-points): 31 s on 16 vCPUs (Intel Xeon).", "Together these used 25 vCPU-minutes."]}}